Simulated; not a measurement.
{"formula": "CaZnGe", "space_group": "P6_3/mmc", "property": "Bader charges", "method": {"name": "r²SCAN, with Bader's analysis of the density", "program": "our DFT code", "known_error": "In our tests on over 100 crystals, our DFT code's and VASP's mean charges of an element differed by 0.01 e in the median, and by about 0.3 e at most, in perchlorates, where our DFT code's match a calculation with all the electrons."}, "notes": ["A Bader charge is not an oxidation state: in a salt it's usually smaller, and in an alloy it also counts how the atoms share the space.", "Our own script averages the atoms' charges, and gives any maximum of the density on a bond between two like atoms of a non-metal or metalloid to those atoms.", "Electrons between the atoms, as in an electride, count as an atom's unless the density has a maximum there.", "The remaining notes are on the crystal's structure and ground state.", "A crystal with this formula and space group has been made, but this one began from another, predicted structure, and needn't have the same arrangement of atoms."], "values": {"mean_charges_e": {"Ca": 1.42, "Zn": -0.19, "Ge": -1.23}, "mean_basin_volumes_Å3": {"Ca": 14.7, "Zn": 20.5, "Ge": 30.5}}, "structure": {"cell": {"a": 4.222, "c": 17.044}, "sites": [["Ca", "2a", 0, 0, 0], ["Ca", "2b", 0, 0, 0.25], ["Zn", "4f", "1/3", "2/3", 0.1254], ["Ge", "4f", "1/3", "2/3", 0.6224]], "relaxed_in": "r²SCAN", "starting_structure": "a calculated one from the Alexandria database"}, "ground_state": {"method": "r²SCAN", "program": "our DFT code", "energy_above_hull_meV_per_atom": 28, "magnetic_order": "none"}, "notes_on_the_results": {"notes": ["The remaining notes are on the crystal's structure and ground state.", "The crystal lies 28 meV per atom above another structure of this formula, one from the Materials Project in space group P6_3/mmc too but with its atoms arranged differently."]}, "run_times": {"this_property": ["Our DFT code, r²SCAN single point with Bader charges (12 atoms, 432 k-points): 28 s on 4 vCPUs (Intel Xeon)."]}}